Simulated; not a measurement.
{"formula": "C11H17NO2", "space_group": "P2_1", "property": "electric field gradients and quadrupole couplings", "method": {"name": "r²SCAN+rVV10", "program": "dft", "known_error": "In our tests on 74 crystals, 83 quadrupole couplings of various elements lay typically 10% from the measured ones, and within 25% four times in five, though small ones can be far off."}, "notes": ["The gradients are for atoms at rest. Vzz is the tensor's principal value of largest size. A coupling is the size of eQVzz/h, for the isotope's tabulated quadrupole moment Q (Stone, IAEA, INDC(NDS)-0833, 2021). A site's number counts its element's sites in the structure's order.", "Our tests had no ²H, and no ¹⁴N in a molecule. Where water or a CH₃, NH₃ or NH₄ group turns, a measured coupling is an average, and can be far smaller.", "The remaining notes are on the crystal's structure and ground state.", "In a crystal of molecules, the gap in r²SCAN+rVV10 was typically 35 to 45% narrower than by G₀W₀ in our tests."], "caution": "Some of these results are doubtful; see the notes after them.", "values": {"sites": {"C1": {"Vzz_1e21_V_per_m2": -0.48, "asymmetry": 0.38}, "C2": {"Vzz_1e21_V_per_m2": 3.5, "asymmetry": 0.25}, "C3": {"Vzz_1e21_V_per_m2": 3.06, "asymmetry": 0.1}, "C4": {"Vzz_1e21_V_per_m2": 3.82, "asymmetry": 0.1}, "C5": {"Vzz_1e21_V_per_m2": 2.83, "asymmetry": 0.18}, "C6": {"Vzz_1e21_V_per_m2": 2.87, "asymmetry": 0.13}, "C7": {"Vzz_1e21_V_per_m2": 2.97, "asymmetry": 0.16}, "C8": {"Vzz_1e21_V_per_m2": 2.45, "asymmetry": 0.32}, "C9": {"Vzz_1e21_V_per_m2": 2.81, "asymmetry": 0.38}, "C10": {"Vzz_1e21_V_per_m2": 2.86, "asymmetry": 0.13}, "C11": {"Vzz_1e21_V_per_m2": -0.58, "asymmetry": 0.26}, "H1": {"Vzz_1e21_V_per_m2": 2.64, "asymmetry": 0.02, "isotope": "2H", "quadrupole_coupling_size_MHz": 0.183, "highest_NQR_line_MHz": 0.138}, "H2": {"Vzz_1e21_V_per_m2": 2.7, "asymmetry": 0.03, "isotope": "2H", "quadrupole_coupling_size_MHz": 0.187, "highest_NQR_line_MHz": 0.141}, "H3": {"Vzz_1e21_V_per_m2": 2.64, "asymmetry": 0.05, "isotope": "2H", "quadrupole_coupling_size_MHz": 0.183, "highest_NQR_line_MHz": 0.139}, "H4": {"Vzz_1e21_V_per_m2": 2.88, "asymmetry": 0.06, "isotope": "2H", "quadrupole_coupling_size_MHz": 0.199, "highest_NQR_line_MHz": 0.152}, "H5": {"Vzz_1e21_V_per_m2": 2.84, "asymmetry": 0.07, "isotope": "2H", "quadrupole_coupling_size_MHz": 0.196, "highest_NQR_line_MHz": 0.151}, "H6": {"Vzz_1e21_V_per_m2": 3.47, "asymmetry": 0.16, "isotope": "2H", "quadrupole_coupling_size_MHz": 0.24, "highest_NQR_line_MHz": 0.189}, "H7": {"Vzz_1e21_V_per_m2": 2.61, "asymmetry": 0.07, "isotope": "2H", "quadrupole_coupling_size_MHz": 0.18, "highest_NQR_line_MHz": 0.139}, "H8": {"Vzz_1e21_V_per_m2": 2.86, "asymmetry": 0.06, "isotope": "2H", "quadrupole_coupling_size_MHz": 0.198, "highest_NQR_line_MHz": 0.151}, "H9": {"Vzz_1e21_V_per_m2": 2.65, "asymmetry": 0.07, "isotope": "2H", "quadrupole_coupling_size_MHz": 0.183, "highest_NQR_line_MHz": 0.141}, "H10": {"Vzz_1e21_V_per_m2": 2.59, "asymmetry": 0.04, "isotope": "2H", "quadrupole_coupling_size_MHz": 0.179, "highest_NQR_line_MHz": 0.136}, "H11": {"Vzz_1e21_V_per_m2": 2.93, "asymmetry": 0.06, "isotope": "2H", "quadrupole_coupling_size_MHz": 0.202, "highest_NQR_line_MHz": 0.155}, "H12": {"Vzz_1e21_V_per_m2": 3.37, "asymmetry": 0.13, "isotope": "2H", "quadrupole_coupling_size_MHz": 0.233, "highest_NQR_line_MHz": 0.182}, "H13": {"Vzz_1e21_V_per_m2": 3.4, "asymmetry": 0.12, "isotope": "2H", "quadrupole_coupling_size_MHz": 0.235, "highest_NQR_line_MHz": 0.183}, "H14": {"Vzz_1e21_V_per_m2": 2.17, "asymmetry": 0.21, "isotope": "2H", "quadrupole_coupling_size_MHz": 0.15, "highest_NQR_line_MHz": 0.12}, "H15": {"Vzz_1e21_V_per_m2": 2.72, "asymmetry": 0.03, "isotope": "2H", "quadrupole_coupling_size_MHz": 0.188, "highest_NQR_line_MHz": 0.143}, "H16": {"Vzz_1e21_V_per_m2": 2.82, "asymmetry": 0.07, "isotope": "2H", "quadrupole_coupling_size_MHz": 0.195, "highest_NQR_line_MHz": 0.15}, "H17": {"Vzz_1e21_V_per_m2": 2.78, "asymmetry": 0.02, "isotope": "2H", "quadrupole_coupling_size_MHz": 0.192, "highest_NQR_line_MHz": 0.145}, "O1": {"Vzz_1e21_V_per_m2": -16.1, "asymmetry": 0.97, "isotope": "17O", "quadrupole_coupling_size_MHz": 9.98, "highest_NQR_line_MHz": 2.65}, "O2": {"Vzz_1e21_V_per_m2": 15.1, "asymmetry": 0.97, "isotope": "17O", "quadrupole_coupling_size_MHz": 9.35, "highest_NQR_line_MHz": 2.49}, "N": {"Vzz_1e21_V_per_m2": -7.91, "asymmetry": 0.25, "Vzz_axis": "at 68° to the line to its nearest atom, an H", "isotope": "14N", "quadrupole_coupling_size_MHz": 3.91, "highest_NQR_line_MHz": 3.18}}}, "structure": {"cell": {"a": 7.904, "b": 5.297, "c": 12.009, "beta": 94.8}, "sites": [["C", "2a", -0.0035, 0, 0.3888], ["C", "2a", 0.1088, 0.868, 0.3097], ["C", "2a", 0.1376, 0.6731, 0.957], ["C", "2a", 0.1867, 0.4171, 0.6313], ["C", "2a", 0.173, 0.8694, 0.8854], ["C", "2a", 0.2108, 0.6694, 0.0663], ["C", "2a", 0.2824, 0.0615, 0.9246], ["C", "2a", 0.2816, 0.9988, 0.306], ["C", "2a", 0.3192, 0.8627, 0.1066], ["C", "2a", 0.3546, 0.0582, 0.0342], ["C", "2a", 0.3941, 0.8664, 0.2257], ["H", "2a", 0.0042, 0.2045, 0.3769], ["H", "2a", 0.0434, 0.9595, 0.4754], ["H", "2a", 0.0458, 0.8737, 0.225], ["H", "2a", 0.0512, 0.5226, 0.9292], ["H", "2a", 0.1131, 0.8763, 0.8007], ["H", "2a", 0.1782, 0.586, 0.4113], ["H", "2a", 0.1948, 0.2099, 0.6321], ["H", "2a", 0.182, 0.5159, 0.1214], ["H", "2a", 0.2376, 0.4854, 0.7134], ["H", "2a", 0.2568, 0.1917, 0.276], ["H", "2a", 0.311, 0.2161, 0.8702], ["H", "2a", 0.3344, 0.1742, 0.4577], ["H", "2a", 0.3485, 0.8678, 0.4656], ["H", "2a", 0.4095, 0.516, 0.5699], ["H", "2a", 0.4207, 0.6741, 0.2559], ["H", "2a", 0.4404, 0.2088, 0.0634], ["H", "2a", 0.4859, 0.4694, 0.77], ["O", "2a", 0.1268, 0.6059, 0.3349], ["O", "2a", 0.2832, 0.5182, 0.5463], ["N", "2a", 0.3754, 0.019, 0.4176]], "relaxed_in": "r²SCAN+rVV10", "starting_structure": "a measured one from the Crystallography Open Database"}, "ground_state": {"method": "r²SCAN+rVV10", "program": "dft", "energy_above_hull_meV_per_atom": 129, "magnetic_order": "none"}, "notes_on_the_results": {"notes": ["By Löwdin's projections, N's p orbital along the axis of Vzz holds 1.68 electrons, and the two across it 1.26 each on average. These counts move charge from anions to cations, so they compare only between sites with like neighbours, and to about 0.03 electron. In our tests such counts followed large changes of a gradient, but not always those of about 10%.", "Where the asymmetry is near 1, Vzz's sign and axis say little."]}, "run_times": {"this_property": ["r²SCAN+rVV10 single point with electric field gradients (62 atoms, 80 k-points): 24 s on 16 vCPUs (Intel Xeon).", "r²SCAN+rVV10 single point (62 atoms, 80 k-points): 19 s on 16 vCPUs (AMD EPYC).", "Together these used 11 vCPU-minutes."]}}